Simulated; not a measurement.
{"fragment": "CNH2", "formula": "CH2N", "covered_by": "C*, 4 in the cell, or 4.0 a nm²", "face": "Rh(111)", "about": "Part of a network of reactions for the thermal atomic layer deposition of Rh on itself. The slab was cut from the crystal at rev-vdW-DF2's lattice (a = 3.811 Å), and is 6.6 Å thick, with its lowest 50% of atoms held. In rev-vdW-DF2's tests of this slab with Cl, CO and an adatom, a finer k-mesh than the energies' moved an energy of adsorption by up to 0.01 eV (0.6%), a wider cell (where the site was the same) by 0.04 eV (2.1%), and more held layers by 0.06 eV (3.0%), where the percentages are of those energies' mean size. The clean slab has no moment in rev-vdW-DF2, but r²SCAN+rVV10 has a magnetic state that is 3 meV an atom lower, which isn't used.", "method": "Plane-wave PAW DFT in our DFT code. rev-vdW-DF2 made the structures and vibrations, from starts that learned potentials proposed, and r²SCAN+rVV10, optB88-vdW and RPBE are single points on those structures. optB88-vdW is close kin to rev-vdW-DF2, so their agreement shows little. RPBE has no dispersion, so it binds large fragments too weakly, to the slab and to each other. A star marks what is adsorbed. Energies are electronic, with no zero-point energy unless they say so. PET-MAD ran with D3 dispersion. The slab is Rh64, with its lowest 32 atoms held, in a cell of 1.01 nm² by 22.5 Å, with a dipole correction. Its k-mesh is 2×2 shifted for structures and 3×3 shifted for energies, which are extrapolated from a Gaussian smearing of 0.2 eV. Each energy had a search for lower electronic states. rev-vdW-DF2's also tested for a magnet, and the other methods have spin only where it found one. In a bond or a structure the slab's atoms are marked (s) and the layer's (l), and z is from the slab's highest atom under the layer alone. Atoms count as bonded within 1.22 times the sum of their covalent radii plus 0.1 Å, and hollows of different stacking aren't told apart. Wavenumbers are with the slab held still, so by the reduced mass the stretch of a bond to one of its atoms is too low, by up to about half where that atom is much the lighter. The layer is held still too, so the stretch of a heavy atom's bond to one of its light atoms can be several times too low. The layer's copies are spectators, and whatever the equation names is added to them. Every structure has that same count, which stay whole on the slab but are arranged anew, and its energy is taken against the layer alone, as its own search arranged it, which needn't be the lowest way. What is added can squeeze the spectators into the rest of a small cell, which can cost more than on a wide face at this coverage. Only a metal atom that is added, bare or in a complex, may bond to spectators, and not if one of its ligands is their like. Any other bond to one counts as another species, and so as another step. Whether such a layer would form, or last at a process's temperature, isn't tested here.", "the_layer_alone_in_rev-vdW-DF2": {"copies_by_their_bonds": {"C to 3 Rh": 4}}, "known_errors": ["Against 9 binding energies of H, O and small molecules on Ru, Rh and Ir, derived from measurements, the mean absolute error was 0.33 eV (29% of the mean size) in rev-vdW-DF2, 0.49 (43%) in r²SCAN+rVV10, 0.33 (29%) in optB88-vdW and 0.29 (25%) in RPBE. In rev-vdW-DF2, all of them were too strong. RPBE's error is mostly that of NH₃ and two alkanes, which it binds too weakly or not at all. In rev-vdW-DF2, 7 differences between them of over 0.2 eV (0.61 on average) were 25% off, and 100% had the right sign. So rev-vdW-DF2 missed our pass mark (0.2 eV and 25%, with differences under 50% off and 85% right in sign). Trends between faces are barely tested. No measured case had a halogen, a precursor or a large ligand, or was on Mo or a compound.", "That check is of clean faces. Among spectators only two values were checked, water's binding among O on Ru and CO's barrier to burning among O on Rh (with 0.44 of a layer, against the measured 0.5), and the mean absolute error was 0.18 eV (20% of the mean size) in rev-vdW-DF2, 0.33 (37%) in r²SCAN+rVV10, 0.18 (21%) in optB88-vdW and 0.27 (30%) in RPBE. These are too few for a pass.", "A lower arrangement may exist. A fragment that is no step's reactant has seldom had such a start.", "Of 161 random states and tops on covered faces, a search twice as long from another seed found one lower by over 0.1 eV for 29 (18%), by 1.12 eV at most, and only a higher one for 25. It found one for 1 of the 2 that had none.", "In 14 random cases with no spin in the narrower cells, VASP's r²SCAN+rVV10 gave the saddles' heights over their two ends within 0.008 eV of this program's on average (1.0% of their mean size), and 0.04 eV at worst."], "search": "The learned potential PET-MAD relaxed 56 starts, and then 32 changes to the lowest. Some were set aside, as it bonded to a spectator (4 starts). Another learned potential relaxed the lowest again. DFT relaxed 3 of the proposed structures.", "reaction": "CH4(g) + NH3(g) → CNH2* + 2.5 H2(g)", "its_energy_eV": {"covered": {"rev-vdW-DF2": 0.8, "r²SCAN+rVV10": 0.92, "optB88-vdW": 0.84, "RPBE": 1.5, "range": "0.70 eV, 69% of their mean size (0.12 eV without RPBE)", "signs": "agree"}, "clean": {"rev-vdW-DF2": 0.58, "r²SCAN+rVV10": 0.67, "optB88-vdW": 0.64, "RPBE": 1.32}}, "rise_from_the_clean_face_eV": {"rev-vdW-DF2": 0.22, "r²SCAN+rVV10": 0.25, "optB88-vdW": 0.2, "RPBE": 0.18, "range": "0.07 eV, 33% of their mean size (0.05 eV without RPBE)", "signs": "agree"}, "in_rev-vdW-DF2": {"bonded": "C to 3 Rh", "bonded_on_the_clean_face": "C to 3 Rh", "bonds_to_the_slab_Å": {"C1–Rh(s)": [1.94, 1.99, 2.12]}, "own_bonds_Å": {"C1–N2": 1.33, "N2–H3": 1.02, "N2–H4": 1.02}, "bader_charge_e": -0.02, "bader_charges_e": {"C1": 0.27, "N2": -1.13, "H3": 0.42, "H4": 0.42}, "work_function_eV": {"the_layer_alone": 5.79, "with_it": 4.82}, "wavenumbers_cm-1": "127 155 206 284 330 420 479 1063 1357 1554 3413 3526", "to_the_nearest_spectators_Å": ["C1–C(l) 3.26", "C1–C(l) 3.39", "C1–C(l) 3.93"], "structure_Å": "C1 0.00 0.00 1.38; N2 -0.01 -0.08 2.71; H3 0.31 0.70 3.28; H4 -0.46 -0.86 3.18; Rh(s) 1.22 0.96 0.13; Rh(s) -1.41 0.95 0.11; Rh(s) -0.11 -1.36 0.00; C(l) 2.70 1.80 1.05; C(l) -2.86 1.78 1.04; C(l) 2.60 -2.93 1.00"}, "run_times": ["a search for a fragment's layers with the learned potential PET-MAD (78 atoms): 1,250 s on 16 vCPUs (AMD EPYC).", "anneals by molecular dynamics, and relaxations with a learned potential, and not DFT (68 atoms): 136 s on one shared H100.", "relaxations with a learned potential, and not DFT, 2 runs (68 to 72 atoms): 1 to 2 s each on one shared H100.", "rev-vdW-DF2 relaxation of a slab in our DFT code, 7 runs (68 to 72 atoms): 26 to 197 s each on 16 vCPUs (AMD EPYC, Intel Xeon).", "rev-vdW-DF2 single point on a slab in our DFT code, with a search for lower electronic states, 3 runs (68 to 72 atoms): 28 to 867 s each on 16 vCPUs (AMD EPYC, Intel Xeon).", "a search for a fragment's poses with the learned potential PET-MAD (68 atoms): 144 s on 16 vCPUs (AMD EPYC).", "a search for a fragment's poses among spectators with the learned potential PET-MAD (72 atoms): 146 s on 16 vCPUs (AMD EPYC).", "r²SCAN+rVV10 single point on a slab in our DFT code, with a search for lower electronic states, 2 runs (68 to 72 atoms): 116 to 219 s each on 16 vCPUs (AMD EPYC, Intel Xeon).", "optB88-vdW single point on a slab in our DFT code, with a search for lower electronic states, 2 runs (68 to 72 atoms): 49 to 99 s each on 16 vCPUs (AMD EPYC, Intel Xeon).", "RPBE single point on a slab in our DFT code, with a search for lower electronic states, 2 runs (68 to 72 atoms): 29 to 72 s each on 16 vCPUs (AMD EPYC, Intel Xeon).", "rev-vdW-DF2 force constants of an adsorbate by finite differences in our DFT code (72 atoms): 344 s on 16 vCPUs (AMD EPYC)."]}